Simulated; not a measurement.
{"property": "capture of carriers at a defect's level", "host": "β-Si₃N₄", "formula": "Si3N4", "space_group": "P6_3/m", "defect": "Mg on a site of Si next to Mg on a site of Si", "symbol": "Mg_Si–Mg_Si", "level": "(0/-1)", "series": ["Capture at the levels of Mg_Si–Mg_Si in β-Si₃N₄", "Capture at the (0/-1) level of Mg_Si in β-Si₃N₄, alone and with a neighbouring defect"], "method": "Every value is calculated by DFT, and not measured, in our plane-wave PAW DFT code. Each is under its method's name: the screened hybrid HSE06; DD-r²SCAN, which is r²SCAN with a share of 1/ε∞ = 0.248 of unscreened exact exchange; the middle-range hybrid HISS; or plain r²SCAN, whose gap is too narrow. The cell has 168 sites, on r²SCAN's lattice, with one mean-value k-point and smooth cutoffs centred on 480 eV (HSE06 and HISS) and 510 eV (DD-r²SCAN and r²SCAN). Each charge's start came from a search of many sites, shapes and spins in r²SCAN and HSE06, on an earlier build. HSE06 relaxed those starts. To find two states that a downhill path joins, one charge's structure is then given the other charge and relaxed. Each method relaxed both states at those spins, and followed each along the line through the minima, with closed shells kept unpolarised. Lower electronic states were searched for at both minima's structures, and not at the other points. The points take a looser SCF tolerance than the default, which moved a test's energy by under 0.2 meV. Where the carrier leaves its orbital on the defect, the difference of the two curves is extended as a straight line. Levels have Kumagai and Oba's correction (Phys. Rev. B 89, 195205), and count from that method's own band edges. The ions beyond the cell are added, as a second vibration that a point charge displaces, to the relaxation energies, Huang–Rhys factors, light, barriers and cross-sections. Cross-sections follow Alkauskas, Yan and Van de Walle (Phys. Rev. B 90, 075202), on each method's anharmonic curves. All take HSE06's electron–phonon coupling with the bands within 26 meV of the edge, uncorrected for the cell's charge, and a point charge's Sommerfeld factor at HSE06's harmonic mean mass. That analysis is by our own code. There is no spin–orbit coupling, dispersion term, vibrational entropy or narrowing of the gap by vibrations.", "lab_check": {"result": "This kind missed most of the marks that were set before it was compared with measurements. Only its levels passed. The figures are HSE06's, mostly for Si, Ge and GaN, and no gate oxide or silicon nitride was checked.", "levels": "Passed in HSE06 and DD-r²SCAN, and missed in the other two. 55 of 57 were found, and missed by 0.13 eV on average (10% of the gap), and by up to 0.67. DD-r²SCAN's missed by 0.13, HISS's by 0.18 and r²SCAN's by 0.28. Differences within a host missed by 0.14 eV, which is 90% of their mean size, though those over 0.2 eV had the right sign in 93% of pairs. The only three in oxides (Ga₂O₃ and ZnO) were all about 0.4 eV too shallow (34 to 71% of their depth). HSE06's gaps of GaN and AlN are 8% too narrow, and the other hybrids' 5 to 16% too wide. Oxides' gaps may be further off.", "relaxation_energies": "Missed. 20 were too large by 0.17 eV on average (53% of the measured mean), as an offset and not a factor, and the other hybrids' were larger still. In GaN about 0.07 eV of that comes from how the measured ones are defined. Changes within a host were good to 28%, and those over 0.1 eV had the right sign in 96% of pairs. Ten phonon energies were 37% too low, largely as they leave out the ions beyond the cell.", "light": "Missed. All 16 energies were too low, by 0.45 eV on average (17%; DD-r²SCAN's missed by 12% and HISS's by 11%) and by up to 1.3 in ZnO, though changes over 0.2 eV within a host all had the right sign. Ten widths in GaN were within 11% on average, but their order was unreliable.", "cross_sections": "Missed badly. 30 of 44 got a value. The 16 that release under three times their relaxation energy were off by a median factor of 10, and by up to 10⁵. The other 14 were off by a median factor of about 6,000, and by up to 10¹⁰ or more, nearly all too low, as were all 7 at attractive centres.", "barriers": "Missed. The cross-sections' own had a value for only 11, which missed by 0.02 eV on average, or as much as their size. Of the 16 classical barriers on the curves, 8 were under 0.1 eV, and the rest were 0.12 to 2.3 eV. So a high barrier or a small cross-section here doesn't show that the real capture is slow."}, "known_error": "A random sample, of 69 levels of 25 defects, was repeated in HSE06 in a cell about twice as large, at one k-point. In gaps over 2 eV the levels moved by 0.3% of the gap on average, the relaxation energies by 1.5% of their mean and the barriers by 5% of theirs. In narrower gaps those were 1.3%, 7% and 27%, the last mostly in a few cases. Cross-sections typically moved under twofold, but at worst by over 10⁵ (in Ge). By the later, fuller set of those repeats, about one in nine distances between the minima, and one in seven Huang–Rhys factors, moved by 10% or more. Searching 26 crossings in all coordinates changed their barriers by about 20% of their mean, and lowered 5 by over 0.1 eV. In a small cell, VASP's HSE06 repeated 172 sums of the two relaxation energies to 0.3% of their mean in the wider gaps, and to 0.5% in the narrower. In one more it ended in another electronic state, and was 55% higher. A barrier that rests on an extended curve is rough. Searching 61 defects again, with three times the random moves, found a lower state at 7 of their 183 stable charges (4%).", "definitions": "Q is the mass-weighted distance along the straight line from the higher charge's minimum (x = 0) to the lower's (x = 1). A charge's relaxation energy is its energy at the other's structure above its own minimum. Its phonon energy is from the cell's curvature along Q about that minimum, and its Huang–Rhys factor counts the phonons in its relaxation. A barrier on the curves is the least classical energy at which the two states meet, with the carrier at its band's edge. Tunnelling or a crossing off the line can make a real activation energy far lower, and a repulsive centre's field adds to it. Marcus's is (released − λ)²/4λ, for the mean relaxation energy λ, where the two are within twofold. A capture is inverted if it releases more than the final charge's relaxation energy. Light's energies are vertical ones, between the level and that band's edge. They're given where they lie in the gap and both charges keep the carrier on the defect, and don't show that it glows. A width is at half height, for a Gaussian. It takes one vibration along the line for all those in the cell, and so is narrower than they would give wherever soft and stiff ones both take part. A cross-section is for direct capture by many phonons alone, into one final structure, and is the coefficient over √(3kT/m), with the density-of-states mass. It leaves out capture through excited or hydrogen-like states, other vibrations, Auger capture and light, so a real one can be far larger. The carrier is taken to be in its band, though many oxides trap holes by themselves. A host's atom between the sites, with an empty site beside it, has sometimes just swung aside by about 1 Å, with its bonds whole. A small v is a vacancy.", "notes_with_values_in_HSE06_unless_they_name_another_method": ["Some of these results are doubtful; see the notes after them."], "band_gap_eV": {"HSE06": 5.77, "DD-r²SCAN": 6.95, "HISS": 6.62, "r²SCAN": 4.99}, "level_above_valence_band_eV": {"HSE06": 1.12, "DD-r²SCAN": 1.65, "HISS": 1.5, "r²SCAN": 0.61}, "distance_between_the_minima_u½Å": {"HSE06": 1.39, "DD-r²SCAN": 1.43, "HISS": 1.47, "r²SCAN": 1.3}, "longest_move_of_an_atom_Å": {"HSE06": 0.18, "DD-r²SCAN": 0.18, "HISS": 0.19, "r²SCAN": 0.17}, "part_of_each_relaxation_energy_from_ions_beyond_the_cell_eV": 0.21, "states": [{"charge": 0, "net_spin_μB": 2, "structure_in_HSE06": "One N lies between the sites, with 1 N at 1.29 Å, 1 Si at 1.95 Å and 1 Mg at 2.06 Å. One Mg lies between the sites, with 4 N at 1.96 to 2.25 Å. One Mg lies between the sites, with 4 N at 1.98 to 2.06 Å. A 4-fold site of Si is empty, 1.41 Å from the N, 4.23 Å from the Mg and 1.09 Å from the Mg. A 4-fold site of Si is empty, 3.12 Å from the N, 1.39 Å from the Mg and 2.10 Å from the Mg. A 3-fold site of N is empty, 1.40 Å from the N, 3.12 Å from the Mg and 1.48 Å from the Mg.", "relaxation_is_a_rough_one_from_an_extended_curve_in": "HSE06 and r²SCAN", "relaxation_energy_eV": {"HSE06": 1.04, "DD-r²SCAN": 1.13, "HISS": 1.23, "r²SCAN": 0.86}, "phonon_energy_meV": {"HSE06": 63, "DD-r²SCAN": 65, "HISS": 66, "r²SCAN": 60}, "Huang_Rhys_factor": {"HSE06": 15.0, "DD-r²SCAN": 16.0, "HISS": 17.0, "r²SCAN": 13.0}}, {"charge": -1, "net_spin_μB": 1, "structure_in_HSE06": "One N lies between the sites, with 1 N at 1.42 Å, 1 Si at 1.80 Å and 1 Mg at 1.96 Å. One Mg lies between the sites, with 4 N at 1.95 to 2.27 Å. One Mg lies between the sites, with 4 N at 1.96 to 2.05 Å. A 4-fold site of Si is empty, 1.38 Å from the N, 4.21 Å from the Mg and 1.07 Å from the Mg. A 4-fold site of Si is empty, 2.94 Å from the N, 1.36 Å from the Mg and 2.16 Å from the Mg. A 3-fold site of N is empty, 1.22 Å from the N, 3.09 Å from the Mg and 1.54 Å from the Mg.", "relaxation_energy_eV": {"HSE06": 1.23, "DD-r²SCAN": 1.35, "HISS": 1.44, "r²SCAN": 1.06}, "phonon_energy_meV": {"HSE06": 66, "DD-r²SCAN": 68, "HISS": 70, "r²SCAN": 64}, "Huang_Rhys_factor": {"HSE06": 17.0, "DD-r²SCAN": 18.0, "HISS": 19.0, "r²SCAN": 15.0}}], "electron_capture": {"reaction": "Mg_Si–Mg_Si(0) + e⁻ → Mg_Si–Mg_Si(-1)", "centre": "neutral", "energy_released_eV": {"HSE06": 4.65, "DD-r²SCAN": 5.31, "HISS": 5.12, "r²SCAN": 4.38}, "barrier_rests_on_an_extended_curve_in": "HSE06, DD-r²SCAN, HISS and r²SCAN", "barrier_on_the_curves_eV": {"DD-r²SCAN": "over 2.5", "r²SCAN": "over 2.5"}, "Marcus's_barrier_eV": {"HSE06": "over 2.5", "DD-r²SCAN": "over 2.5", "HISS": "over 2.5", "r²SCAN": "over 2.5"}, "emitted_light_eV": {"HSE06": 3.42, "DD-r²SCAN": 3.96, "HISS": 3.69, "r²SCAN": 3.31}, "its_width_at_0_K_eV": {"HSE06": 0.74, "DD-r²SCAN": 0.77, "HISS": 0.8, "r²SCAN": 0.71}, "absorbed_light_that_frees_the_carrier_eV": {"DD-r²SCAN": 6.44, "HISS": 6.35}, "doubts_on_the_cross_section": "In HSE06 the capture releases over three times its relaxation energy, where one vibration gives far too little, and other routes usually take over.", "direct_multiphonon_cross_section_at_300_K_cm²": {"HSE06": "under 1e-24", "DD-r²SCAN": "under 1e-24", "HISS": "under 1e-24", "r²SCAN": "under 1e-24"}, "in_HSE06": {"coupling_eV_per_u½Å": 0.066, "coupling_taken_at": "Mg_Si–Mg_Si(0)", "Sommerfeld_factor_at_300_K": 1.0}}, "hole_capture": {"reaction": "Mg_Si–Mg_Si(-1) + h⁺ → Mg_Si–Mg_Si(0)", "centre": "attractive", "energy_released_eV": {"HSE06": 1.12, "DD-r²SCAN": 1.65, "HISS": 1.5, "r²SCAN": 0.61}, "barrier_rests_on_an_extended_curve_in": "HSE06, DD-r²SCAN, HISS and r²SCAN", "barrier_on_the_curves_eV": {"HSE06": 0.0, "DD-r²SCAN": 0.08, "HISS": 0.02, "r²SCAN": 0.02}, "Marcus's_barrier_eV": {"HSE06": 0.0, "DD-r²SCAN": 0.03, "HISS": 0.01, "r²SCAN": 0.03}, "emitted_light_eV": {"DD-r²SCAN": 0.51, "HISS": 0.28}, "absorbed_light_that_frees_the_carrier_eV": {"HSE06": 2.35, "DD-r²SCAN": 2.99, "HISS": 2.94, "r²SCAN": 1.67}, "doubts_on_the_cross_section": "A value over 4.2e-14 cm² passes what s-wave scattering allows at 300 K, so it only shows that the capture is very fast.", "direct_multiphonon_cross_section_at_300_K_cm²": {"HSE06": 1.2e-13, "DD-r²SCAN": 3.4e-14, "HISS": 9.5e-14, "r²SCAN": 6.4e-14}, "its_range_among_the_hybrids_in_decades": 0.5, "in_HSE06": {"coupling_eV_per_u½Å": 0.039, "coupling_taken_at": "Mg_Si–Mg_Si(0)", "Sommerfeld_factor_at_300_K": 21.0, "coefficient_at_300_K_cm³_per_s": 1.4e-06, "cross_section_cm²": {"150 K": 2.5e-13, "450 K": 7.5e-14}, "its_activation_energy_near_300_K_eV": -0.03}}, "agreement_between_methods": {"the_level_lies": {"in the gap's lower half": "HSE06, DD-r²SCAN, HISS and r²SCAN"}, "the_lower_barrier_on_the_curves_is": {"the hole's": "HSE06, DD-r²SCAN, HISS and r²SCAN"}, "the_electron's_capture_is": {"inverted": "HSE06, DD-r²SCAN, HISS and r²SCAN"}, "the_hole's_capture_is": {"inverted": "HSE06, DD-r²SCAN and HISS", "not inverted": "r²SCAN"}, "range_of_λ_among_the_hybrids_as_percent_of_its_mean": 16}, "atoms_in_HSE06": {"orbital_that_takes_the_carrier": "By Löwdin's projections at x = 0.5 and one k-point, which can make like atoms differ, it has 41% on N2 (mostly p) and 30% on N1 (mostly p), and 2% on the half of the atoms that is furthest from the defect.", "bonds_and_near_distances_that_change_most_Å_from_0_to_-1": ["Si1–N1 1.952 → 1.802", "N1–N2 1.291 → 1.422", "N1–Mg2 2.062 → 1.964", "N2–Si2 1.850 → 1.769", "Si3–N2 1.850 → 1.770", "Si1–N9 1.697 → 1.735"], "columns": "atom | place at x = 0, in Å from the defect's middle | move to x = 1, in Å | moments at x = 0 and 1, in μB | Bader charges likewise", "nearest_atoms": ["N1 | 1.70 -0.83 0.00 | -0.12 0.13 0.00 | 0.93 0.66 | -0.67 -0.95", "Mg1 | -1.83 1.97 0.00 | 0.03 -0.02 0.00 | 0.00 0.00 | 1.70 1.70", "Mg2 | -0.37 -0.89 0.00 | -0.01 -0.06 0.00 | 0.04 0.01 | 1.71 1.70", "N2 | 2.24 -2.00 0.00 | -0.02 0.03 0.00 | 0.48 0.07 | -1.14 -1.55", "N3 | -2.17 0.04 0.00 | 0.00 -0.01 0.00 | 0.00 0.00 | -2.43 -2.43", "N4 | -0.42 -2.08 -1.57 | -0.03 -0.01 -0.03 | 0.01 0.01 | -2.36 -2.37", "N5 | -0.42 -2.08 1.58 | -0.03 -0.01 0.03 | 0.01 0.01 | -2.36 -2.37", "N6 | -0.71 2.24 1.58 | 0.00 0.00 0.01 | 0.00 0.00 | -2.38 -2.38", "N7 | -0.71 2.24 -1.58 | 0.00 0.00 -0.01 | 0.00 0.00 | -2.38 -2.39", "Si1 | 2.64 0.87 0.00 | -0.06 -0.09 0.00 | 0.06 0.03 | 3.15 3.16", "N8 | -1.74 4.22 0.00 | 0.01 0.00 0.00 | 0.00 0.00 | -2.42 -2.42", "Si2 | 2.97 -2.70 -1.55 | -0.03 0.06 0.08 | 0.06 0.02 | 3.17 3.18", "Si3 | 2.97 -2.70 1.56 | -0.03 0.06 -0.08 | 0.06 0.02 | 3.17 3.18"]}, "curves_in_HSE06": {"columns": "x | Q in u½Å | the cell's energy in eV above its own minimum, of Mg_Si–Mg_Si(0) | of Mg_Si–Mg_Si(-1). Brackets mark a point that the curve leaves out, as one charge's electrons are changing their state there or before it, and a dash one that wasn't obtained.", "points": ["-1.54 | -2.14 | 2.620 | –", "-1.16 | -1.61 | 1.417 | –", "-0.78 | -1.09 | 0.616 | –", "-0.40 | -0.55 | 0.153 | (1.751)", "0.00 | 0.00 | 0.000 | 1.025", "0.25 | 0.35 | 0.057 | 0.575", "0.50 | 0.70 | 0.220 | 0.255", "0.75 | 1.04 | 0.476 | 0.063", "1.00 | 1.39 | (0.773) | 0.000", "1.37 | 1.91 | (0.972) | 0.139", "1.77 | 2.47 | – | 0.597", "2.19 | 3.05 | – | 1.391", "2.63 | 3.67 | – | 2.571"]}, "host_crystal": {"primitive_cell_Å": ["0.0000 0.0000 -2.9061", "3.8027 -6.5865 0.0000", "-7.6055 0.0000 0.0000"], "supercell_matrix": [[0, 2, 1], [0, 1, -1], [-4, -1, 0]], "nearest_image_Å": 13.2, "means_over_directions_in_r²SCAN": {"optical_permittivity": 4.02, "static_permittivity": 7.75, "mean_longitudinal_optical_phonon_meV": 130}, "masses_of_one_band_and_valley_in_HSE06": {"electron": {"density_of_states": 0.71, "harmonic_mean": 0.47}, "hole": {"density_of_states": 1.0, "harmonic_mean": 0.96}}}, "notes_on_the_results": {"notes_with_values_in_HSE06_unless_they_name_another_method": ["In Mg_Si–Mg_Si(0), Mg has left its site.", "In Mg_Si–Mg_Si(-1), Mg has left its site."]}, "run_times": ["HSE06 relaxation and search for lower electronic states in our DFT code, 3 runs (168 atoms): 22 to 29 s each on one H100.", "HSE06 in our DFT code: both charges' relaxations, the points of both curves, and the searches for lower electronic states (168 atoms): 146 s on one H100.", "HSE06 relaxation of the perfect supercell, and band edges in the primitive cell, in our DFT code (168 atoms): 27 s on one H200.", "HSE06 electron–phonon couplings with the band edges in our DFT code (168 atoms): 119 s on one H100.", "DD-r²SCAN in our DFT code: both charges' relaxations, the points of both curves, and the searches for lower electronic states (168 atoms): 258 s on one H100.", "DD-r²SCAN relaxation of the perfect supercell, and band edges in the primitive cell, in our DFT code (168 atoms): 17 s on one H200.", "HISS in our DFT code: both charges' relaxations, the points of both curves, and the searches for lower electronic states (168 atoms): 226 s on one H100.", "HISS relaxation of the perfect supercell, and band edges in the primitive cell, in our DFT code (168 atoms): 37 s on one H200.", "r²SCAN in our DFT code: both charges' relaxations, the points of both curves, and the searches for lower electronic states (168 atoms): 687 s on 32 vCPUs (AMD EPYC 9755).", "r²SCAN relaxation of the perfect supercell, and band edges in the primitive cell, in our DFT code (168 atoms): 12 s on 32 vCPUs (AMD EPYC)."]}